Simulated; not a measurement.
{"formula": "RhTi2Se4", "space_group": "C2/m", "property": "optical response and colour of a metal", "method": {"name": "r²SCAN", "program": "dft", "known_error": "In our tests on 21 metals, its reflectance near 633 nm missed the measured one by 4 percentage points in the median, but by 19 to 28 in copper, TiN and AuAl₂, and in an earlier test by 38 in VN."}, "notes": ["The spectrum is that of independent particles, without local fields or spin–orbit coupling. The free electrons' damping isn't calculated, but taken as 0.1 eV. The transitions between bands are smeared by 0.1 eV, and their lifetimes, which would smooth peaks and dips, are left out.", "A reflectance is a flat surface's at normal incidence, and the colour is that of its mirror reflection in daylight. They and ε are means over polarisations. The film is free-standing and has that mean ε, and the sunlight is AM1.5G. The sphere is far smaller than the wavelength, and a value for a range is a mean over photon energy.", "The lowest plasmon is taken as the first energy at which ε₁ rises through zero with an ε₂ under 2, or under 5 if that zero is sharp. The strongest peak of energy loss can lie far higher."], "values": {"unscreened_plasma_energy_of_free_electrons_eV": 2.73, "least_unscreened_plasma_energy_over_polarisations_eV": 2.44, "polarisation_of_plasmon_and_onset": "in the direction in which the crystal conducts best", "lowest_plasmon_eV": 7.69, "interband_onset_eV": null, "reflectance_percent": {"450 nm": 39, "550 nm": 38, "633 nm": 46, "650 nm": 47}, "permittivity_at_633_nm": {"ε1": -0.06, "ε2": 12}, "interband_ε2": {"0.5 eV": 52, "0.75 eV": 42, "1 eV": 26, "1.25 eV": 20, "1.5 eV": 15, "2 eV": 12, "3 eV": 11, "5 eV": 6.9}, "plasmonic_quality_−ε1/ε2_at_633_nm": 0.0, "colour_CIELAB": {"L*": 69, "a*": 6, "b*": 1, "C*": 6}, "sunlight_absorbed_by_an_opaque_piece_percent": 51, "daylight_through_a_10_nm_film_percent": 40, "width_of_hyperbolic_range_eV": 0.0, "absorption_of_a_small_sphere_in_water_um2_per_um3": {"400 to 700 nm": 18, "700 to 1350 nm": 7.5}, "mean_interband_ε2_from_800_to_2500_nm": 30}, "structure": {"cell": {"a": 13.314, "b": 3.599, "c": 6.216, "beta": 116.39}, "sites": [["Rh", "2a", 0, 0, 0], ["Ti", "4i", 0.2543, 0, 0.2712], ["Se", "4i", 0.1171, 0, 0.4548], ["Se", "4i", 0.3723, 0, 0.035]], "relaxed_in": "r²SCAN", "starting_structure": "a calculated one from the Alexandria database"}, "ground_state": {"method": "r²SCAN", "program": "dft", "energy_above_hull_meV_per_atom": 44, "magnetic_order": "none"}, "notes_on_the_results": {"notes": ["The free electrons' plasma energy is 2.73 eV (3.1 at 4° from a, 2.6 along b and 2.4 nearly perpendicular to the ab plane). The plasmon is given for light polarised in the direction in which the crystal conducts best. That polarisation's ε₁ first rises through zero at 0.54 eV, but with an ε₂ of 52 that is too damped to count as a plasmon. The lowest zero that is sharp, or has little loss, is the plasmon at 7.69 eV.", "For light polarised in the direction in which the crystal conducts best, the ε₂ of the transitions between bands is already over 1 at 0.3 eV, the lowest energy that is looked at, so no onset is given. A clear window, in which it stays under 1 just above the plasmon, is looked for only where the plasmon lies under 5 eV.", "At 633 nm, by axis, ε is −0.53 + 12i along b, −0.44 + 15i at 16° from a and 0.79 + 11i at 11° from c. Depending on the polarisation, the reflectance runs from 41 to 49%, a contrast of 8 points.", "The absorption of a small sphere of it in water has no strong, clear peak between 0.5 and 5 eV, but rises to 59 μm² per μm³ by 5 eV. The sphere's plasmon needs ε₁ near −3.5 and a small ε₂.", "From 0.3 eV, the lowest energy that is looked at, to 1.58 eV, ε₁ is negative for one polarisation and positive for another, and that is the widest of several such stretches. But to count as hyperbolic it has to be larger in size than ε₂ in both, and no such range is 0.05 eV wide. Within that stretch it comes nearest at 1.16 eV, where ε is −10 + 28i at 31° from c and 6.9 + 21i at 58° from a."]}, "run_times": {"this_property": ["r²SCAN single point with independent-particle optics (7 atoms, 480 k-points, 240-point k-mesh for the optics, 109 bands, k·p interpolation between the k-points): 97 s on 4 vCPUs (AMD EPYC)."]}}